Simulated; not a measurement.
{"formula": "TlPd3O4", "space_group": "Fm-3m", "property": "refractive index and optical absorption", "method": {"name": "r²SCAN with spin–orbit coupling, by independent particles, with the shift that would give HSE06's gap without the coupling, and without excitons, local fields or phonons", "program": "dft", "known_error": "In our tests it missed 15 measured gaps of compounds of Tl, Pb or Bi by 0.4 eV on average, mostly too low, and eight refractive indices were 4% too high."}, "notes": ["Each transition is smeared by 0.1 eV, which limits how well an onset is placed.", "If this gap lies between the filled and the empty d levels of Pd, excitations within that shell can absorb light far below it.", "The onsets share the error of HSE06's gap. We have no test on such crystals, and in our tests on nine compounds of Pd, Pt or Ir without moments, none an oxide, fluoride or chloride, HSE06 missed the measured gap by 0.3 eV on average, either way.", "The remaining notes are on the crystal's structure and ground state.", "In our tests on compounds of Rh, Ir, Pd, Pt or Au with oxygen or a halogen, the gap in r²SCAN was typically 30 to 50% narrower than HSE06's, which may itself be too wide.", "With spin–orbit coupling a gap in r²SCAN is usually too narrow, so it needn't be nearer the real one than the gap without."], "caution": "Some of these results are doubtful; see the notes after them.", "values": {"refractive_index_at_long_wavelengths": 2.98, "electronic_permittivity": 8.86, "refractive_index_at_589_nm": 3.39, "abbe_number": null, "onset_of_direct_absorption_at_1_per_μm_eV": 2.37, "onset_above_band_gap_eV": 0.06, "onset_of_direct_absorption_at_10_per_μm_eV": 2.77, "direct_absorption_at_589_nm_per_μm": 0, "efficiency_of_an_ideal_solar_cell_0.5_μm_thick_by_direct_absorption_percent": 14.7}, "structure": {"cell": {"a": 9.621}, "sites": [["Tl", "4a", 0, 0, 0], ["Tl", "4b", 0.5, 0.5, 0.5], ["Pd", "24d", 0, 0.25, 0.25], ["O", "32f", 0.1418, 0.1418, 0.1418]], "relaxed_in": "r²SCAN", "starting_structure": "a calculated one from the Materials Project"}, "ground_state": {"method": "r²SCAN", "program": "dft", "energy_above_hull_meV_per_atom": 0, "magnetic_order": "none"}, "notes_on_the_results": {"notes": ["Every transition is moved up by 1.10 eV, which without the coupling would make the least direct gap 2.74 eV, as in HSE06. The coupling narrows r²SCAN's least direct gap by 0.43 eV, to 1.20 eV, which the shift makes 2.30 eV. The band gap is taken as 2.30 eV too, since the change in r²SCAN's would leave the one in HSE06 at 2.43 eV, above that direct gap.", "Up to 9 eV, the mean ε₂, smoothed, has a peak of 16 at 4.4 eV.", "The index rises by 0.5284 from 656 to 486 nm, for an Abbe number of 4.5, which doesn't count, since the crystal absorbs at or near those wavelengths.", "Sunlight (AM1.5G) offers 8.9 mA/cm² above the band gap of 2.30 eV, of which a film 500 nm thick on a mirror, with no reflection at its front, absorbs 8.0. With only the radiative loss of a perfect absorber with that gap, a film's efficiency would be 14.7%.", "Without the coupling, by the same functional and shift, absorption would reach 1 per μm at 2.74 eV, which is 0.10 eV above its band gap of 2.64 eV; the index at 589 nm would be 3.33; a film's efficiency would be 7.8%.", "HSE06's own gap with the coupling is 1.97 eV, where this spectrum takes 2.30."]}, "run_times": {"this_property": ["r²SCAN single point, 2 runs (16 atoms): 8 s (4×4×4 k-mesh) and 9 s (6×6×6 k-mesh) on 4 vCPUs (AMD EPYC).", "HSE06 single point with band energies (16 atoms, 4×4×4 k-mesh, bands at 1 k-point): 27 s on 16 vCPUs (AMD EPYC).", "r²SCAN+SOC single point with band energies (16 atoms, 4×4×4 k-mesh, with a search for the band edges over many further k-points): 11 s on 16 vCPUs (AMD EPYC).", "r²SCAN+SOC single point with independent-particle optics (16 atoms, 4×4×4 k-mesh, 24×24×24 k-mesh for the optics, 158 empty bands): 29 min on 32 vCPUs (AMD EPYC).", "r²SCAN single point with independent-particle optics (16 atoms, 4×4×4 k-mesh, 24×24×24 k-mesh for the optics, 79 empty bands): 4.5 min on 16 vCPUs (AMD EPYC).", "r²SCAN single point with independent-particle optics (16 atoms, 4×4×4 k-mesh, 79 empty bands): 90 s on 4 vCPUs (AMD EPYC).", "Together these used 17 vCPU-hours."]}}